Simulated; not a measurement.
{"material": "amorphous Sb₄₃Si₁₉Se₂₈Te₁₀", "nominal_atomic_percent": {"Sb": 43.0, "Se": 28.0, "Si": 19.0, "Te": 10.0}, "how_its_cells_were_made": "A learned potential (a NEP) cooled 6 melts of about 100 atoms (starting temperature 1200 K) at 0.7 K/ps, under 0.3 GPa, and another, PET-MAD, annealed them. VASP, in r²SCAN+rVV10 without spin, then relaxed each glass's atoms and volume at 0 K. The melts were cooled under a load, which was chosen to bring six trial glasses near their measured densities. So fast a quench leaves more disorder than a real glass has, and the composition may really crystallise or unmix.", "cell": "Number 1 of 6. One cell's values scatter about the glass's.", "atoms_in_the_cell": {"Sb": 42, "Se": 28, "Si": 19, "Te": 10}, "structure": {"method": "A learned potential's quench, last relaxed in r²SCAN+rVV10 by our DFT code.", "cubic_cell_side_angstrom": 14.479, "positions_angstrom": {"Sb": [[0.78, 5.35, 4.98], [2.52, 3.85, 7.58], [4.96, 6.84, 11.23], [9.91, 10.86, 11.63], [13.73, 4.98, 13.17], [8.41, 4.32, 10.99], [8.17, 8.96, 10.21], [0.81, 3.05, 0.12], [9.04, 6.07, 7.17], [6.36, 6.27, 13.63], [5.39, 8.87, 0.03], [13.12, 6.34, 6.66], [2.15, 7.87, 4.52], [10.33, 8.31, 8.52], [3.96, 9.48, 12.04], [6.2, 5.41, 9.03], [10.7, 2.73, 12.64], [4.64, 7.01, 3.13], [8.81, 6.92, 12.19], [4.41, 3.23, 9.77], [1.01, 7.32, 12.69], [2.56, 7.17, 0.59], [13.79, 9.39, 9.85], [2.79, 4.98, 11.38], [3.42, 4.43, 0.24], [1.68, 9.81, 6.65], [10.83, 6.47, 4.85], [13.75, 3.37, 10.66], [14.02, 11.55, 4.0], [3.73, 0.5, 7.16], [0.83, 5.57, 9.3], [10.65, 11.58, 7.55], [3.65, 4.32, 3.22], [2.54, 8.34, 8.93], [1.19, 13.71, 7.46], [11.03, 5.13, 14.27], [14.28, 5.54, 2.25], [1.03, 9.57, 2.46], [11.32, 8.9, 13.27], [12.15, 11.75, 9.99], [11.65, 4.2, 2.37], [1.49, 2.07, 11.92]], "Se": [[0.37, 14.13, 12.0], [2.37, 11.83, 10.0], [9.97, 13.61, 3.74], [4.98, 11.12, 7.25], [7.6, 10.25, 13.73], [0.81, 1.13, 4.07], [12.56, 1.26, 14.0], [6.98, 2.12, 0.01], [8.44, 12.56, 8.66], [5.74, 12.91, 1.06], [3.6, 10.58, 3.16], [11.08, 0.73, 9.59], [12.07, 7.49, 10.37], [6.88, 13.85, 5.2], [7.85, 3.89, 3.17], [9.5, 13.81, 0.14], [7.99, 1.69, 8.21], [10.1, 8.97, 5.01], [7.57, 10.63, 3.01], [8.64, 7.52, 1.74], [5.78, 11.16, 11.05], [2.93, 0.59, 1.22], [12.34, 13.45, 6.67], [7.74, 0.06, 11.62], [4.18, 14.42, 12.29], [2.57, 11.73, 13.85], [5.12, 14.27, 9.22], [5.79, 3.67, 6.39]], "Si": [[11.98, 1.77, 1.65], [5.87, 3.23, 4.23], [4.49, 14.1, 2.62], [13.29, 0.51, 3.13], [4.59, 12.06, 9.34], [8.67, 9.78, 1.18], [9.88, 0.64, 1.98], [2.35, 13.07, 11.95], [8.23, 8.58, 3.75], [10.19, 2.21, 8.06], [3.4, 12.63, 4.09], [4.81, 13.01, 5.9], [7.81, 1.81, 2.17], [11.68, 0.15, 4.84], [1.27, 13.42, 4.82], [6.13, 0.94, 3.64], [8.75, 1.14, 13.41], [8.87, 0.11, 9.63], [3.93, 13.53, 14.36]], "Te": [[10.98, 10.67, 1.03], [11.1, 2.53, 5.73], [0.26, 1.9, 8.0], [13.35, 9.17, 6.77], [13.68, 13.04, 1.62], [10.6, 4.54, 9.09], [4.02, 6.59, 7.33], [14.01, 9.86, 12.95], [6.6, 7.37, 5.2], [12.9, 7.95, 2.44]]}}, "density": {"method": "The volume that VASP's r²SCAN+rVV10 gave after the learned potential's quench.", "known_error": "It was about 4% under the measured density in 32 chalcogenide glasses and films.", "g_per_cm3": 5.0}, "thermal_conductivity": {"method": "Calculated by the harmonic theory of Allen and Feldman, in r²SCAN+rVV10 without spin, by our plane-wave PAW DFT code. That relaxed the cell's atoms again at its volume, to 0.003 eV/Å, and found its force constants by perturbation theory, at 300 eV and Γ. They were interpolated to 4×4×4 wavevectors. The long-ranged forces of the Born charges are left out in this cell, where the filled and empty levels at that k-point, which may be a defect's, lie within 0.5 eV, and the levels there are smeared by 0.05 eV. A mode's diffusivity sums its couplings to the others by the heat flux, and we gave that sum's delta function a Gaussian's standard deviation of 0.4 meV, which is four spacings of the lower half of the modes. The modes have Bose–Einstein statistics, and the structure is frozen at every temperature. Anharmonicity, the long free paths of sound waves, any electrons' heat and a film's interfaces are left out.", "known_error": "It usually reads low, and it failed its check on changes. For about 35 chalcogenide glasses and films at room temperature, it gave a median of about 0.75 of the measured value, and 0.6 to 1.15 for eight in ten. Most bulk selenides read about 0.7, as did Ge₂Sb₂Te₅, the best-measured film, while one laboratory's films and two Te-rich glasses mostly read high. It followed the changes among bulk Ge–Ga–Se glasses, but among like tellurides it did worse than assuming none. Other temperatures are unchecked, and many such glasses soften or crystallise below 600 K.", "cautions": ["Some of these results are doubtful; see the notes after them."], "at_300_k_w_per_m_k": 0.154, "along_x_y_and_z_at_300_k_w_per_m_k": [0.15, 0.137, 0.175], "by_temperature_w_per_m_k": {"100 K": 0.14, "150 K": 0.148, "200 K": 0.151, "250 K": 0.153, "300 K": 0.154, "400 K": 0.155, "500 K": 0.155, "600 K": 0.155}, "notes_on_the_results": {"cautions": ["In this cell, some interpolated modes away from Γ are imaginary, and are left out."]}}, "run_times": ["r²SCAN+rVV10 relaxation, perturbation theory and Allen–Feldman sums in our DFT code (99 atoms): 797 s on 16 vCPUs (AMD EPYC)."]}